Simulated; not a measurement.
{"formula": "Gd3AuO6", "space_group": "P-1", "property": "magnetic ground state among collinear orders", "method": {"name": "r²SCAN", "program": "dft", "known_error": "On compounds whose moments are Gd's in our tests, it told rightly whether a magnet has a net moment or is an antiferromagnet in 74 of 88, and gave a net moment to 14 of the 68 antiferromagnets. Its competing phases and elements may have used one too. Put on one zero, their energies agreed within 0.13 meV per atom in nine of ten, but about one magnetic run in fifty ended in another state."}, "notes": ["The moments are spins alone, and a site's is that within a sphere whose radius is about 0.4 of its atom's shortest bond.", "A label such as Gd1 counts that element's sites, in the structure's order.", "The values with spin–orbit coupling rest on a further run, with no atom moved and the spins started along c. All the others leave it out.", "The gap in r²SCAN is typically 20 to 30% too narrow, by our tests."], "caution": "Some of these results are doubtful; see the notes after them.", "structure": {"cell": {"a": 3.665, "b": 5.588, "c": 7.062, "alpha": 90.45, "beta": 102.84, "gamma": 91.15}, "sites": [["Gd", "1a", 0, 0, 0], ["Gd", "2i", 0.3898, 0.4708, 0.7346], ["Au", "1b", 0, 0, 0.5], ["O", "2i", 0.1277, 0.7955, 0.2918], ["O", "2i", 0.1587, 0.3059, 0.3876], ["O", "2i", 0.4811, 0.7438, 0.9759]], "relaxed_in": "r²SCAN", "starting_structure": "a measured one from the Crystallography Open Database"}, "values": {"magnetic_order": "antiferromagnetic", "kind_of_order_is_decided_in_this_method": true, "net_moment_μB_per_formula_unit": 0.0, "site_moments_μB": {"Gd1": [6.86, -6.86], "Gd2": [6.84, -6.84]}, "with_spin_orbit": {"sizes_of_spin_moments_μB": {"Gd": 6.81}}, "without_it_on_the_same_k_points": {"sizes_of_spin_moments_μB": {"Gd": 6.84}}, "list_of_orders": [{"order": "the ground state's order (spins opposed in all of the Gd2–Gd2 pairs at 3.60 Å, all of the Gd1–Gd1 pairs at 3.67 Å, all of the Gd2–Gd2 pairs at 3.67 Å, all of the Gd1–Gd2 pairs at 3.69 Å and none at 3.73 Å)", "energy_meV_per_magnetic_atom": -3.6}, {"order": "spins opposed in none of the Gd2–Gd2 pairs at 3.60 Å, all of the Gd1–Gd1 pairs at 3.67 Å, all of the Gd2–Gd2 pairs at 3.67 Å, all of the Gd1–Gd2 pairs at 3.69 Å and none at 3.73 Å", "energy_meV_per_magnetic_atom": -3.5}, {"order": "spins opposed in all of the Gd2–Gd2 pairs at 3.60 Å, all of the Gd1–Gd1 pairs at 3.67 Å, all of the Gd2–Gd2 pairs at 3.67 Å, none of the Gd1–Gd2 pairs at 3.69 Å and all at 3.73 Å", "energy_meV_per_magnetic_atom": -3.5}, {"order": "parallel spins", "energy_meV_per_magnetic_atom": 0}]}, "ground_state": {"method": "r²SCAN", "program": "dft", "energy_above_hull_meV_per_atom": 0}, "notes_on_the_results": {"notes": ["By their coarse meshes of k-points, the list's energies can be several meV off.", "Spins are opposed in all of the Gd2–Gd2 pairs at 3.60 Å and in all of the Gd1–Gd1 pairs at 3.67 Å. The spins form alternating (1 0 −2) layers, 2.8 Å apart.", "This is the lowest state found from 17 collinear starts. The list's distances and energies, per Gd, are from rougher runs with fewer k-points, on the structure relaxed from parallel spins. With the full k-points, and relaxed only where that promised a gain, this state lies 3.5 meV per Gd below parallel spins. Relaxing this order promised next to no gain, so its structure is the one to which the parallel start relaxed. The list leaves out further states, from −3.4 up."]}}